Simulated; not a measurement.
{"film": "RhAl", "face": "RhAl(110)", "precursor": "Rh(acac)3", "co_reactants": ["Al(CH3)3"], "abbreviations": {"Hacac": "acetylacetone (enol), C5H8O2", "acac": "acetylacetonate, C5H7O2"}, "about": "A calculated cycle of thermal atomic layer deposition (ALD), in growth on one face of the film itself, so it says nothing of nucleation on another material. Its values are calculated, and use a measurement only where they say so. The precursor and the process may never have been tried, and volatility wasn't calculated. * marks an adsorbed species, (g) a gas and (s) a solid. Formulas show which atoms are joined, and no multiple bonds.", "caveat": "In rev-vdW-DF2's tests of this slab with Cl, CO and an adatom, a finer k-mesh than the energies' moved an energy of adsorption by up to 0.04 eV (2.3%), a wider cell (where the site was the same) by 0.009 eV (0.5%), and more held layers by 0.06 eV (3.7%), where the percentages are of those energies' mean size.", "series": ["Thermal ALD on RhAl(110) with Al(CH3)3, in which the metal's precursor changes", "Thermal ALD on RhAl(110) from Rh(acac)3, in which the co-reactant changes", "Thermal ALD from Rh(acac)3 and Al(CH3)3, in which the film or its face changes"], "conditions": "Rh(acac)3 at 10 Pa for 2 s, then Al(CH3)3 at 100 Pa for 10 s, each followed by 5 s in vacuum. Single Al(CH3)3 units are in equilibrium with larger molecules, which are taken to land as such units with no barrier.", "method": {"slab": "The slab was cut from the crystal at rev-vdW-DF2's lattice (a = 2.990 Å), and is 6.4 Å thick, with its lowest 50% of atoms held and Al and Rh outermost. In rev-vdW-DF2 it had the lowest surface energy of 8 endings of 5 low-index faces that aren't polar, each in its smallest cell, at chemical potentials midway between those of the film's equilibria with its two neighbouring solids.", "dft": "Plane-wave PAW DFT in our DFT code. Each adsorbed fragment and each step was calculated alone on a slab about 11 to 14 Å wide. Learned potentials proposed poses and paths, and rev-vdW-DF2 gave the structures and the adsorbates' harmonic vibrations. r²SCAN+rVV10, optB88-vdW and RPBE are single points on those. optB88-vdW is close kin to rev-vdW-DF2, so their agreement shows little. RPBE has no dispersion, and can leave a molecule unbound on those structures, which acts as a false barrier to its landing, so its kinetics means little for bulky precursors.", "network": "The steps were listed by rule: the loss of each ligand, the scissions of small fragments, chosen transfers of H and of ligands, and the ways to volatile products. A step outside that list may be faster. A metal complex or silane that any of our cycles doses is taken only in the pose in which it lands, even where a step makes it on the face. Some have a form that is lower by 0.2 to about 2 eV, so such a step can be far too slow. A larger ligand breaks down only by the one or two routes that a rough search with the learned potential PET-MAD found easiest, and takes H in one order. That choice matters: for one Ru precursor, adding other cycles' carbon fragments cut the growth 7 to 600 times, and the precursor's own deposition thousands of times. The co-reactant by itself runs on all this cycle's steps, which depend on the precursor's ligands, so its own deposit, and whether growth counts as self-limited, can differ greatly between cycles on one face.", "rates": "Harmonic transition-state theory, on the adsorbates' own modes less a saddle's lowest, with those under 50 cm⁻¹ raised to that, and ideal gases with their full entropy. There's no tunnelling, and equivalent paths count once. Diffusion and a molecule's landing in its adsorbed state are assumed to have no barrier. An atom joins or leaves a solid, with no barrier, as a bare adatom. On a flat face a lone one usually lies well above the solid, so the last ligand may leave more easily at a real step or island. A metal atom can also do so with one of the face's O, as at a kink, and in a further run with one halogen. Either can give etching, which may or may not be real. Where DFT's layers of a compound film's own elements, or of Al or Zn, gather into islands, atoms also pass straight between those and the solids, which can speed etching as well as growth, though a step's values are a lone adatom's. Other atoms first have to leave theirs.", "simulation": "Our own mean-field rate equations, with 15 sites a nm² and nothing fitted to measurements, ran from the clean face for up to 100 cycles. Residues can go on building up for thousands, so even a growth that isn't marked as still changing may later fall, or stop. By-products never return, one with a metal, Si or B but no C or H leaves no faster than its vapour pressure in that functional allows (where it isn't also a reactant, and the calculated solids and 100 Pa of O2 can make it up; RPBE's is often many powers of ten above the others', and can give false etching), and the face keeps its structure. In a cycle, residues stay on top and block the face, and a solid that their chemical potentials favour is only noted. The precursor was also run by itself, on the steps that all its cycles on this face share, and once more with its metal's carbides, nitrides, oxides and phosphides free to grow and one atomic layer of the film within reach. Any carbon of its own can also become graphite, with no barrier, in a third such run, and in no other. In those three its own O, and its N except on a nitride, are crowded as its other fragments are. No other solid has a surface of its own, so the model can miss the growth of an oxide that ends a real window. The cycles ended sooner only where they repeated exactly, or were very slow to integrate. Any others are marked as still changing if their deposit varied by over 5% plus 0.005 atoms a nm² in the last 30, unless they swing. A swing's mean can depend on the time steps. The metal and each calculated compound of the film's two elements can grow, with no barrier to nucleation or to mixing, though a bare metal atom reaches a compound only through its pure solid, and one atomic layer of the earlier film can react in each cycle, or in the whole of a reactant's run by itself. Many windows rest on that depth. Bare foreign adatoms that are under 1e-20 a site name no solid, unless the face also holds islands of them, or bare carbon chains.", "crowding": "A fragment's binding weakens as in DFT's layers of it, or of one with the same two or more atoms other than H, and steeply beyond the densest, which a small cell can make too sharp for a large ligand. Any other, and NH3, is raised by the layer's spreading pressure times its van der Waals footprint, and if it's volatile by at most its binding. Any attraction in DFT's layers is left out, unless single atoms gather into islands. A gas with a calculated vapour pressure counts as volatile above 1e-4 Pa, a sharp switch that can itself start or stop the growth. Only this cycle's own layers lend their curves, so another cycle on this face may crowd the same fragment differently. A molecule that may lie on top of the layer takes almost no room, so one that evaporates slowly can pile up past a layer. A metal complex's saddle is raised as its reactants are, and any other by the mean of its two sides. There are no hydrogen bonds between unlike species, so NH3 and H2O are hindered too much. In 5678 of our rev-vdW-DF2 calculations of a fragment or a saddle in a layer of another, made after this rule was chosen, the mean rise was 0.52 eV, and 0.80 eV by this rule, whose mean error was 0.50 eV (77% of the rises' mean size). 40% of those layers were of O, CO, Cl or F, and 75% on pure metals. A full layer can jam, since a step's products need their whole size in it, which can give a false lack of growth. Growth can be very sensitive to those sizes: making one residue 7% smaller cut one cycle's a hundredfold, and giving fragments that differ only in H their own sizes, in place of one, moved some onsets by over 200 K, in several functionals alike. The model also assumes that H crowds only H, that bare metal atoms crowd only each other, that a co-reactant's own O, N, halogen, Si, B, Al or Zn species crowd only each other (but for O beside a halide or oxide precursor), and that all the rest crowd each other. In DFT's layers those groups do crowd each other. The assumption stands in for a real layer's defects and for reactions on top of it, so the groups' amounts can add up to more than a real face holds. One further run has a single group. Where a layer was calculated in two cells, and its lone fragment binds more strongly in the wider one than in the narrower, that gain is left out, as is any smaller repulsion."}, "checks_against_measurements": ["This model missed our pass mark against published processes (70% of each outcome right, and temperatures within 50 K, better than guessing their median and 75% in order). So did an earlier version, whose cases guided its changes. It ran at its own doses, on flat faces, and is fitted to no case, but wasn't built blind to any. Growth counted, self-limited or not, at any temperature that the paper tried, unless one foreign solid stayed favoured. The figures are rev-vdW-DF2's. Its new cases are too few for a pass. Of 6 processes that grew the metal, it grew it in 3, but all of those are just old cases with one more dose. In 6 that grew an oxide or a nitride, it grew no metal, but nothing else either. For 7 precursors, its temperatures of decomposition were a mean 219 K from the published ones (42% of the absolute temperature; +162 K with its sign), or 120 K (23%; +40 K) if their carbon can become graphite, against 85 K for guessing their median. Many of the published ones are only upper bounds, and one is disputed. On the old cases, which are no test of the changes, it grew the metal in 19 of the 24 that did (RPBE in 4, and rev-vdW-DF2 in 2 if every adsorbate crowds every other), and wrongly in 3 of the 11 that didn't. It was off by 78 K (16%; +58 K) in 18 lowest reported temperatures of growth, against 47 K for guessing, and by 267 K (50%; +255 K) in 8 of decomposition, or 126 K (24%; +37 K) with graphite, against 86 K. Temperatures outside 50 to 650 °C count as those ends, and without graphite 9 of the 15 precursors didn't decompose below 650 °C. Most of the processes that grew the metal burn the ligands of Ru, Rh or Ir, and none confirms the model's growth from a chloride, or of a silicide or an aluminide.", "Against the tabulated enthalpies of 26 whole reactions of 12 precursors (halides, carbonyls and RuO₄), for each molecule of precursor, the mean absolute error was 1.57 eV (47% of the mean size) in rev-vdW-DF2, 1.59 (47%) in r²SCAN+rVV10, 1.94 (57%) in optB88-vdW and 1.76 (52%) in RPBE. Every one was too far uphill in every method, so the methods' spread doesn't show this error. VASP repeated three of them in all but RPBE, and was a further 0.05 to 0.36 eV uphill (2% to 13% of the error). In rev-vdW-DF2, 93 differences between them of over 0.3 eV (5.1 on average) were 15% off, and 95% had the right sign. So rev-vdW-DF2 missed our pass mark (0.5 eV and 15%). For 3 that burn two precursors' ligands, the mean absolute error was 5.53 eV (8.9% of the mean size) in rev-vdW-DF2, 4.46 (7.1%) in r²SCAN+rVV10, 5.67 (9.1%) in optB88-vdW and 4.88 (7.8%) in RPBE. So rev-vdW-DF2 missed our pass mark (the same).", "Against 15 barriers of small molecules on Ru, Rh, Ir and NiAl, derived from measurements (three are those of functionals that match molecular beams, one of them RPBE), the mean absolute error was 0.41 eV (46% of the mean size) in rev-vdW-DF2, 0.50 (55%) in r²SCAN+rVV10, 0.35 (39%) in optB88-vdW and 0.16 (18%) in RPBE. On average rev-vdW-DF2 put the 7 from the gas 0.56 eV (77%) too low, the 5 splittings on the surface 0.29 eV (31%) too low and the 3 recombinations 0.28 eV (22%) too high. In rev-vdW-DF2, 29 differences between them of over 0.2 eV (0.87 on average) were 58% off, and 86% had the right sign. So rev-vdW-DF2 missed our pass mark (0.2 eV and 25%, with differences under 50% off and 85% right in sign). RPBE met it. Trends between faces are barely tested. No measured case had a halogen, a precursor or a large ligand, or was on Mo or a silicide.", "Against 9 binding energies of H, O and small molecules on Ru, Rh and Ir, derived from measurements, the mean absolute error was 0.33 eV (29% of the mean size) in rev-vdW-DF2, 0.49 (43%) in r²SCAN+rVV10, 0.33 (29%) in optB88-vdW and 0.29 (25%) in RPBE. In rev-vdW-DF2, all of them were too strong. RPBE's error is mostly that of NH₃ and two alkanes, which it binds too weakly or not at all. In rev-vdW-DF2, 7 differences between them of over 0.2 eV (0.61 on average) were 25% off, and 100% had the right sign. So rev-vdW-DF2 missed our pass mark (0.2 eV and 25%, with differences under 50% off and 85% right in sign). Trends between faces are barely tested. No measured case had a halogen, a precursor or a large ligand, or was on Mo or a compound."], "this_network": {"fragments": 73, "steps": {"with a saddle": 103, "with an estimated top": 2}, "layers": 14}, "how_steps_are_given": "Each functional's list is the reaction energy and the barrier (electronic, in eV), and log10 of the rate constant per second at 200, 300 and 400 °C. All are for the bare face, and count from reactants that lie apart, so crowding changes them. A rate is the constant times each reactant's coverage, and a landing's is for one site at its dose's pressure. The bonds and the prefactor are rev-vdW-DF2's, and the prefactor goes with the electronic barrier at 300 °C. The lists of fastest steps rank only scissions, chosen transfers and desorption, and not additions or most other reverse steps, which may be faster.", "cycle": {"simulation": "rev-vdW-DF2's at 400 °C", "outcome": "no growth of RhAl, with solid C favoured", "route": "A closed route for one unit of film, which doesn't run at any useful rate. It's pieced together from the commonest steps in any of that simulation's cycles, with a preference for taking up a co-reactant and for ordinary by-products.", "net": {"reaction": "Rh(acac)3(g) + Al(CH3)3(g) → RhAl(s) + 6 C2H4(g) + 6 CO(g) + 3 H2(g)", "electronic energy, and free energy at 200, 300 and 400 °C with each gas at 1 bar, in eV": {"rev-vdW-DF2": [9.77, -0.72, -2.63, -4.51], "r²SCAN+rVV10": [10.99, 0.49, -1.41, -3.29], "optB88-vdW": [9.58, -0.92, -2.82, -4.7], "RPBE": [6.98, -3.52, -5.42, -7.31]}, "agreement": "The functionals agree on the sign at 300 °C, where they differ by up to 4.01 eV, or 131% of its mean size.", "by_other_methods": {"about": "Enthalpy at 298 K, partly from measurement. The gases and the solid's free atoms are in each method, in Gaussians, with rev-vdW-DF2's vibrations. The atoms condense by their elements' measured enthalpies of sublimation (CRC Handbook, 2000), and a compound forms from its elements in rev-vdW-DF2. It has no spin–orbit coupling, whose lowering of a heavy atom would put deposition further downhill. No rate or simulation uses it. Against the tabulated enthalpies of 12 reductions of gaseous halides and oxides by H₂, the mean absolute error was 0.46 eV (20% of the mean size) in ωB97M-V, 0.55 (23%) in ωB97M(2) and 0.35 (15%) in CCSD(T). So ωB97M-V missed our pass mark (0.5 eV and 15%). On the 26 reactions by which the slabs' methods were checked, the mean absolute error was 0.72 eV (21% of the mean size) in ωB97M-V, 0.85 (25%) in ωB97M(2) and 0.32 (9.4%) in CCSD(T). On the 3 that burn ligands, the mean absolute error was 1.68 eV (2.7% of the mean size) in ωB97M-V, 1.68 (2.7%) in ωB97M(2) and 0.32 (2.1%) in CCSD(T) (on the 1 that gave a value). No scored case had Rh or Ir.", "enthalpy_at_25_°C_eV": {"ωB97M-V": 6.3, "ωB97M(2)": 6.56}}}, "doses": [{"dose": "Rh(acac)3", "sum": "Rh(acac)3(g) + 7 Al* + 3 CCCHCC* → RhAl(s) + 6 Al(CH3)* + 3 H2(g) + 12 C2* + 6 O*", "steps": [{"step": "Rh(acac)3(g) → Rh(acac)3*", "rev-vdW-DF2": [-1.55, 0.0, 3.6, 3.6, 3.5], "r²SCAN+rVV10": [-2.05, 0.0, 3.6, 3.6, 3.5], "optB88-vdW": [-1.6, 0.0, 3.6, 3.6, 3.5], "RPBE": [1.96, 1.96, -26.7, -23.0, -20.4]}, {"step": "Rh(acac)3* → Rh(acac)2* + acac*", "note": "Its top is the highest of several saddles.", "rev-vdW-DF2": [-2.33, 2.8, 4.8, 6.3], "r²SCAN+rVV10": [-2.16, 1.18, 2.0, 4.2, 5.8], "optB88-vdW": [-2.41, 0.96, 4.4, 6.2, 7.4], "RPBE": [-1.94, 0.56, 8.6, 9.7, 10.4], "bonds_at_the_saddle": "Rh–O 2.09 Å", "log10_prefactor": 14.6}, {"step": "Rh(acac)2* → Rh(CH3C(O)CC(CH3)O)(acac)* + H*", "rev-vdW-DF2": [0.03, 0.63, 8.0, 8.9, 9.5], "r²SCAN+rVV10": [-0.04, 0.64, 7.9, 8.8, 9.4], "optB88-vdW": [0.15, 0.77, 6.5, 7.6, 8.4], "RPBE": [-0.37, 2.8, 4.6, 5.8], "bonds_at_the_saddle": "C–H 1.79 Å", "log10_prefactor": 14.4}, {"step": "Rh(CH3C(O)CC(CH3)O)(acac)* → Rh(acac)* + CH3C(O)CC(CH3)O*", "rev-vdW-DF2": [-0.26, 0.54, 7.8, 8.8, 9.5], "r²SCAN+rVV10": [-0.27, 0.51, 8.1, 9.1, 9.8], "optB88-vdW": [0.55, 7.7, 8.8, 9.5], "RPBE": [0.06, 0.65, 6.6, 7.9, 8.7], "bonds_at_the_saddle": "Rh–C 2.87 Å", "log10_prefactor": 13.6}, {"step": "Rh(acac)* → Rh(CH3C(O)CC(CH3)O)* + H*", "rev-vdW-DF2": [0.01, 0.67, 7.3, 8.3, 9.0], "r²SCAN+rVV10": [0.05, 0.75, 6.5, 7.6, 8.4], "optB88-vdW": [0.12, 0.8, 6.0, 7.2, 8.1], "RPBE": [-0.03, 0.62, 7.8, 8.7, 9.4], "bonds_at_the_saddle": "C–H 1.61 Å", "log10_prefactor": 14.2}, {"step": "Rh(CH3C(O)CC(CH3)O)* → Rh* + CH3C(O)CC(CH3)O*", "rev-vdW-DF2": [0.08, 0.19, 10.5, 11.0, 11.3], "r²SCAN+rVV10": [0.07, 0.21, 10.3, 10.8, 11.1], "optB88-vdW": [0.04, 0.09, 11.6, 11.9, 12.1], "RPBE": [-0.11, 0.05, 12.0, 12.2, 12.4], "bonds_at_the_saddle": "Rh–C 2.74 Å", "log10_prefactor": 12.7}, {"step": "acac* → CH3C(O)CC(CH3)O* + H*", "rev-vdW-DF2": [-0.16, 0.47, 10.0, 10.7, 11.2], "r²SCAN+rVV10": [-0.21, 0.5, 9.7, 10.4, 11.0], "optB88-vdW": [-0.14, 0.45, 10.2, 10.9, 11.4], "RPBE": [-0.39, 0.05, 13.0, 13.1, 13.1], "bonds_at_the_saddle": "C–H 1.57 Å", "log10_prefactor": 14.9}, {"step": "CH3C(O)CC(CH3)O* → CH3CCC(CH3)O* + O*", "times": "3", "rev-vdW-DF2": [-0.23, 0.72, 5.1, 6.3, 7.2], "r²SCAN+rVV10": [0.76, 4.7, 6.1, 7.0], "optB88-vdW": [-0.29, 0.68, 5.6, 6.8, 7.6], "RPBE": [-0.08, 1.01, 2.0, 3.8, 5.1], "bonds_at_the_saddle": "C–O 1.73 Å", "log10_prefactor": 12.7}, {"step": "CH3CCC(CH3)O* → CH3CCCCH3* + O*", "times": "3", "rev-vdW-DF2": [0.17, 1.02, 2.2, 4.0, 5.3], "r²SCAN+rVV10": [0.12, 1.05, 1.9, 3.8, 5.1], "optB88-vdW": [0.08, 0.99, 2.5, 4.3, 5.5], "RPBE": [0.4, 1.26, -0.4, 1.9, 3.5], "bonds_at_the_saddle": "C–O 1.97 Å", "log10_prefactor": 13.0}, {"step": "CH3CCCCH3* → CH3CCCCH2* + H*", "times": "3", "rev-vdW-DF2": [-0.05, 0.73, 6.1, 7.3, 8.1], "r²SCAN+rVV10": [-0.15, 0.72, 6.2, 7.3, 8.1], "optB88-vdW": [0.05, 0.82, 5.1, 6.4, 7.4], "RPBE": [-0.06, 0.9, 4.2, 5.7, 6.7], "bonds_at_the_saddle": "C–H 1.62 Å", "log10_prefactor": 13.6}, {"step": "CH3CCCCH2* → CH3CC* + CH2C*", "times": "3", "rev-vdW-DF2": [0.27, 1.35, -0.5, 2.0, 3.7], "r²SCAN+rVV10": [0.26, 1.41, -1.1, 1.5, 3.3], "optB88-vdW": [1.31, 0.0, 2.4, 4.0], "RPBE": [0.48, 1.46, -1.6, 1.1, 2.9], "bonds_at_the_saddle": "C–C 1.91 Å", "log10_prefactor": 13.9}, {"step": "CCCHCC* → CHCC* + C2*", "times": "3", "rev-vdW-DF2": [0.77, 1.85, -6.6, -3.3, -0.9], "r²SCAN+rVV10": [0.61, 1.85, -6.6, -3.2, -0.9], "optB88-vdW": [0.74, 1.87, -6.8, -3.4, -1.0], "RPBE": [0.91, 2.01, -8.3, -4.6, -2.1], "bonds_at_the_saddle": "C–C 2.00 Å", "log10_prefactor": 13.0}, {"step": "CH3CC* → CH2CC* + H*", "times": "3", "rev-vdW-DF2": [0.47, 1.2, 1.8, 3.7, 5.1], "r²SCAN+rVV10": [0.4, 1.27, 1.1, 3.1, 4.6], "optB88-vdW": [0.57, 1.27, 1.1, 3.1, 4.6], "RPBE": [0.62, 1.29, 0.9, 3.0, 4.5], "bonds_at_the_saddle": "C–H 1.75 Å", "log10_prefactor": 14.3}, {"step": "CH2CC* → CHCC* + H*", "times": "3", "rev-vdW-DF2": [0.36, 1.1, 2.5, 4.3, 5.6], "r²SCAN+rVV10": [0.34, 1.14, 2.1, 4.0, 5.4], "optB88-vdW": [0.37, 1.13, 2.2, 4.1, 5.4], "RPBE": [0.51, 1.24, 1.1, 3.1, 4.6], "bonds_at_the_saddle": "C–H 1.72 Å", "log10_prefactor": 14.0}, {"step": "CHCC* → C2* + CH*", "times": "6", "rev-vdW-DF2": [0.23, 1.34, -0.7, 1.7, 3.4], "r²SCAN+rVV10": [0.1, 1.37, -1.0, 1.4, 3.2], "optB88-vdW": [0.21, 1.44, -1.8, 0.8, 2.6], "RPBE": [0.3, 1.35, -0.8, 1.6, 3.3], "bonds_at_the_saddle": "C–C 2.03 Å", "log10_prefactor": 13.4}, {"step": "CH2C* → CHC* + H*", "times": "3", "rev-vdW-DF2": [-0.06, 0.96, 4.4, 6.0, 7.1], "r²SCAN+rVV10": [-0.22, 0.86, 5.6, 7.0, 7.9], "optB88-vdW": [0.02, 1.05, 3.5, 5.2, 6.4], "RPBE": [0.03, 1.05, 3.5, 5.2, 6.5], "bonds_at_the_saddle": "C–H 1.51 Å", "log10_prefactor": 14.5}, {"step": "CHC* → C2* + H*", "times": "3", "rev-vdW-DF2": [0.17, 1.2, 1.5, 3.6, 5.1], "r²SCAN+rVV10": [0.06, 1.19, 1.7, 3.7, 5.1], "optB88-vdW": [0.21, 1.26, 0.9, 3.1, 4.6], "RPBE": [1.27, 0.8, 3.0, 4.6], "bonds_at_the_saddle": "C–H 1.57 Å", "log10_prefactor": 14.2}, {"step": "CH* + H* → CH2*", "times": "6", "rev-vdW-DF2": [0.01, 0.65, 6.0, 7.3, 8.2], "r²SCAN+rVV10": [0.1, 0.8, 4.4, 6.0, 7.1], "optB88-vdW": [0.03, 0.68, 5.7, 7.0, 7.9], "RPBE": [-0.1, 0.63, 6.2, 7.4, 8.3], "bonds_at_the_saddle": "C–H 1.68 Å", "log10_prefactor": 13.0}, {"step": "CH2* + H* → CH3*", "times": "6", "rev-vdW-DF2": [-0.26, 0.39, 8.8, 9.6, 10.1], "r²SCAN+rVV10": [-0.29, 0.41, 8.5, 9.4, 10.0], "optB88-vdW": [-0.32, 0.39, 8.7, 9.6, 10.1], "RPBE": [-0.34, 0.36, 9.0, 9.8, 10.3], "bonds_at_the_saddle": "C–H 1.73 Å", "log10_prefactor": 13.0}, {"step": "Al* + CH3* → Al(CH3)*", "times": "6", "rev-vdW-DF2": [-0.88, 0.58, 7.4, 8.5, 9.2], "r²SCAN+rVV10": [-0.9, 0.68, 6.3, 7.6, 8.5], "optB88-vdW": [-0.97, 0.5, 8.2, 9.2, 9.8], "RPBE": [-1.29, 0.5, 8.3, 9.2, 9.8], "bonds_at_the_saddle": "Al–C 2.71 Å", "log10_prefactor": 13.6}, {"step": "2 H* → H2*", "times": "3", "rev-vdW-DF2": [0.47, 0.48, 7.8, 8.9, 9.7], "r²SCAN+rVV10": [0.49, 0.49, 7.6, 8.8, 9.6], "optB88-vdW": [0.45, 0.48, 8.0, 9.1, 9.9], "RPBE": [0.43, 0.45, 8.3, 9.3, 10.0], "bonds_at_the_saddle": "H–H 1.18 Å", "log10_prefactor": 13.2}, {"step": "H2* → H2(g)", "times": "3", "rev-vdW-DF2": [0.52, 0.52, 9.4, 10.3, 10.9], "r²SCAN+rVV10": [0.71, 0.71, 7.3, 8.5, 9.4], "optB88-vdW": [0.41, 0.41, 10.5, 11.2, 11.6], "RPBE": [0.3, 0.3, 11.7, 12.1, 12.5], "log10_prefactor": 14.8}, {"step": "Rh* → Rh(s)", "reaction_energy_eV": {"rev-vdW-DF2": -1.04, "r²SCAN+rVV10": -1.07, "optB88-vdW": -0.93, "RPBE": -0.76}}, {"step": "Rh(s) + Al* → RhAl(s)", "reaction_energy_eV": {"rev-vdW-DF2": -1.54, "r²SCAN+rVV10": -1.76, "optB88-vdW": -1.51, "RPBE": -1.76}}]}, {"dose": "Al(CH3)3", "sum": "Al(CH3)3(g) + 6 Al(CH3)* + 12 C2* + 6 O* → 7 Al* + 3 CCCHCC* + 6 C2H4(g) + 6 CO(g)", "steps": [{"step": "Al(CH3)3(g) → Al(CH3)3*", "rev-vdW-DF2": [-1.47, 0.0, 5.0, 4.9, 4.9], "r²SCAN+rVV10": [-1.67, 0.0, 5.0, 4.9, 4.9], "optB88-vdW": [-1.43, 0.0, 5.0, 4.9, 4.9], "RPBE": [-0.42, 0.0, 3.9, 3.4, 3.0]}, {"step": "Al(CH3)3* → Al(CH3)2* + CH3*", "rev-vdW-DF2": [-0.13, 0.0, 13.0, 13.1, 13.1], "r²SCAN+rVV10": [-0.29, 0.0, 13.0, 13.1, 13.1], "optB88-vdW": [-0.01, 0.03, 12.8, 12.8, 12.8], "RPBE": [-0.05, 0.02, 12.9, 12.9, 12.9], "bonds_at_the_saddle": "Al–C 3.10 Å", "log10_prefactor": 13.1}, {"step": "Al(CH3)2* → Al(CH3)* + CH3*", "rev-vdW-DF2": [-0.3, 10.3, 10.7, 11.0], "r²SCAN+rVV10": [-0.35, 0.29, 9.8, 10.3, 10.7], "optB88-vdW": [0.2, 10.8, 11.2, 11.4], "RPBE": [-0.24, 10.3, 10.7, 11.0], "bonds_at_the_saddle": "Al–C 2.70 Å", "log10_prefactor": 12.9}, {"step": "Al(CH3)* → Al* + CH3*", "times": "7", "rev-vdW-DF2": [0.88, 1.46, -3.0, -0.4, 1.5], "r²SCAN+rVV10": [0.9, 1.58, -4.3, -1.4, 0.6], "optB88-vdW": [0.97, 1.47, -3.1, -0.4, 1.4], "RPBE": [1.29, 1.79, -6.5, -3.2, -0.9], "bonds_at_the_saddle": "Al–C 2.71 Å", "log10_prefactor": 12.5}, {"step": "CH3* → CH2* + H*", "times": "9", "rev-vdW-DF2": [0.26, 0.64, 7.1, 8.1, 8.9], "r²SCAN+rVV10": [0.29, 0.7, 6.5, 7.6, 8.4], "optB88-vdW": [0.32, 0.71, 6.4, 7.5, 8.4], "RPBE": [0.34, 0.7, 6.5, 7.7, 8.5], "bonds_at_the_saddle": "C–H 1.73 Å", "log10_prefactor": 13.8}, {"step": "CH2* → CH* + H*", "times": "9", "rev-vdW-DF2": [-0.01, 0.64, 7.3, 8.3, 9.0], "r²SCAN+rVV10": [-0.1, 0.7, 6.7, 7.8, 8.6], "optB88-vdW": [-0.03, 0.65, 7.2, 8.2, 9.0], "RPBE": [0.1, 0.74, 6.2, 7.5, 8.3], "bonds_at_the_saddle": "C–H 1.68 Å", "log10_prefactor": 13.9}, {"step": "C2* + CH* → CHCC*", "times": "3", "rev-vdW-DF2": [-0.23, 1.11, 1.3, 3.4, 4.8], "r²SCAN+rVV10": [-0.1, 1.27, -0.4, 2.0, 3.6], "optB88-vdW": [-0.21, 1.23, 0.0, 2.3, 3.9], "RPBE": [-0.3, 1.05, 2.0, 3.9, 5.3], "bonds_at_the_saddle": "C–C 2.03 Å", "log10_prefactor": 13.1}, {"step": "CHCC* + C2* → CCCHCC*", "times": "3", "rev-vdW-DF2": [-0.77, 1.09, 1.4, 3.4, 4.8], "r²SCAN+rVV10": [-0.61, 1.24, -0.2, 2.1, 3.7], "optB88-vdW": [-0.74, 1.13, 1.0, 3.1, 4.5], "RPBE": [-0.91, 1.1, 1.2, 3.3, 4.7], "bonds_at_the_saddle": "C–C 2.00 Å", "log10_prefactor": 13.0}, {"step": "CH* + O* → HCO*", "times": "6", "rev-vdW-DF2": [0.17, 1.24, -0.3, 2.0, 3.6], "r²SCAN+rVV10": [0.28, 1.42, -2.3, 0.4, 2.2], "optB88-vdW": [0.29, 1.37, -1.7, 0.8, 2.6], "RPBE": [-0.11, 1.2, 0.1, 2.4, 3.9], "bonds_at_the_saddle": "C–O 1.81 Å", "log10_prefactor": 12.9}, {"step": "HCO* → CO* + H*", "times": "6", "rev-vdW-DF2": [-1.0, 0.66, 7.3, 8.3, 9.0], "r²SCAN+rVV10": [-1.11, 0.68, 7.1, 8.1, 8.9], "optB88-vdW": [-0.91, 0.76, 6.2, 7.4, 8.3], "RPBE": [-1.11, 0.7, 6.8, 7.9, 8.7], "bonds_at_the_saddle": "C–H 1.33 Å", "log10_prefactor": 14.1}, {"step": "C2* + H* → CHC*", "times": "6", "rev-vdW-DF2": [-0.17, 1.03, 2.5, 4.4, 5.8], "r²SCAN+rVV10": [-0.06, 1.13, 1.4, 3.5, 5.0], "optB88-vdW": [-0.21, 1.05, 2.2, 4.2, 5.6], "RPBE": [1.02, 2.5, 4.4, 5.8], "bonds_at_the_saddle": "C–H 1.57 Å", "log10_prefactor": 13.4}, {"step": "CHC* + H* → CH2C*", "times": "6", "rev-vdW-DF2": [0.06, 1.02, 2.1, 4.0, 5.4], "r²SCAN+rVV10": [0.22, 1.08, 1.5, 3.6, 5.0], "optB88-vdW": [-0.02, 1.03, 2.0, 4.0, 5.3], "RPBE": [-0.03, 1.02, 2.1, 4.1, 5.4], "bonds_at_the_saddle": "C–H 1.51 Å", "log10_prefactor": 13.0}, {"step": "CH2C* + H* → CH2CH*", "times": "6", "rev-vdW-DF2": [-0.13, 0.38, 8.8, 9.6, 10.1], "r²SCAN+rVV10": [-0.15, 0.38, 8.8, 9.5, 10.1], "optB88-vdW": [-0.12, 0.38, 8.8, 9.6, 10.1], "RPBE": [0.38, 8.8, 9.6, 10.1], "bonds_at_the_saddle": "C–H 1.71 Å", "log10_prefactor": 12.9}, {"step": "CH2CH* + H* → C2H4*", "times": "6", "rev-vdW-DF2": [-0.27, 0.45, 8.0, 8.9, 9.6], "r²SCAN+rVV10": [-0.22, 0.49, 7.6, 8.6, 9.3], "optB88-vdW": [-0.37, 0.46, 7.9, 8.8, 9.5], "RPBE": [-0.41, 0.45, 8.1, 9.0, 9.6], "bonds_at_the_saddle": "C–H 1.71 Å", "log10_prefactor": 12.9}, {"step": "C2H4* → C2H4(g)", "times": "6", "rev-vdW-DF2": [1.1, 1.1, 5.1, 6.9, 8.2], "r²SCAN+rVV10": [1.27, 1.27, 3.3, 5.5, 7.0], "optB88-vdW": [1.03, 1.03, 5.8, 7.6, 8.8], "RPBE": [0.45, 0.45, 12.0, 12.7, 13.1], "log10_prefactor": 16.6}, {"step": "CO* → CO(g)", "times": "6", "rev-vdW-DF2": [1.88, 1.88, -3.6, -0.3, 2.0], "r²SCAN+rVV10": [2.06, 2.06, -5.5, -1.9, 0.7], "optB88-vdW": [1.81, 1.81, -2.9, 0.3, 2.5], "RPBE": [1.52, 1.52, 0.2, 2.9, 4.7], "log10_prefactor": 16.3}]}]}, "competing_reactions": {"fastest_steps_of_each_reactant_and_ligand": {"Rh(acac)3*": [{"step": "Rh(acac)3* → Rh(acac)3(g)", "rev-vdW-DF2": [1.55, 1.55, 5.8, 8.8, 10.8], "r²SCAN+rVV10": [2.05, 2.05, 0.5, 4.4, 7.1], "optB88-vdW": [1.6, 1.6, 5.3, 8.3, 10.4], "RPBE": [-1.96, 0.0, 13.0, 13.1, 13.1], "log10_prefactor": 22.4}, {"step": "Rh(acac)3* + H* → Rh(acac)2* + Hacac*", "note": "Its top is the highest of several saddles.", "rev-vdW-DF2": [-1.74, 1.06, 2.9, 4.9, 6.3], "r²SCAN+rVV10": [-1.48, 1.1, 2.6, 4.6, 6.1], "optB88-vdW": [-1.82, 0.95, 4.1, 5.9, 7.1], "RPBE": [-1.32, 0.77, 6.0, 7.5, 8.5], "bonds_at_the_saddle": "Rh–O 2.33 Å, O–H 2.55 Å", "log10_prefactor": 14.3}, {"step": "Rh(acac)3* → Rh(acac)2* + acac*", "values": "as above"}], "Al(CH3)3*": [{"step": "Al(CH3)3* → Al(CH3)2* + CH3*", "values": "as above"}, {"step": "Al(CH3)3* → Al(CH3)3(g)", "rev-vdW-DF2": [1.47, 1.47, 2.9, 5.4, 7.2], "r²SCAN+rVV10": [1.67, 1.67, 0.7, 3.7, 5.7], "optB88-vdW": [1.43, 1.43, 3.3, 5.8, 7.5], "RPBE": [0.42, 0.42, 13.0, 13.1, 13.1], "log10_prefactor": 18.3}], "acac*": [{"step": "acac* → CH3C(O)CC(CH3)O* + H*", "values": "as above"}, {"step": "acac* → CH3CCHC(CH3)O* + O*", "rev-vdW-DF2": [-0.1, 0.39, 9.0, 9.7, 10.1], "r²SCAN+rVV10": [-0.17, 0.42, 8.7, 9.4, 9.9], "optB88-vdW": [-0.17, 0.31, 9.9, 10.4, 10.7], "RPBE": [-0.15, 0.47, 8.2, 9.0, 9.5], "bonds_at_the_saddle": "C–O 1.95 Å", "log10_prefactor": 13.1}, {"step": "acac* → CH3C(CH)O* + CH3CO*", "rev-vdW-DF2": [0.08, 0.65, 6.8, 8.0, 8.8], "r²SCAN+rVV10": [-0.03, 0.63, 7.0, 8.2, 9.0], "optB88-vdW": [0.06, 0.62, 7.2, 8.3, 9.0], "RPBE": [-0.17, 0.47, 8.7, 9.5, 10.1], "bonds_at_the_saddle": "C–C 2.08 Å", "log10_prefactor": 13.7}], "CH3*": [{"step": "CH3* → CH2* + H*", "values": "as above"}, {"step": "CH3* → CH3(g)", "rev-vdW-DF2": [1.93, 1.93, -3.2, 0.2, 2.5], "r²SCAN+rVV10": [1.9, 1.9, -2.9, 0.4, 2.7], "optB88-vdW": [1.83, 1.83, -2.2, 1.0, 3.3], "RPBE": [1.36, 1.36, 2.9, 5.2, 6.8], "log10_prefactor": 17.1}]}, "the_precursor_alone": {"about": "One dose and purge of the precursor on the clean face at 400 °C, in rev-vdW-DF2's simulation.", "gases_given_off_less_taken_up_per_nm2": {"H2(g)": 2.7, "Rh(acac)3(g)": -0.28, "CO(g)": 0.0086}, "left_on_each_nm2": {"O*": 1.7, "C2*": 0.98, "CCCHCC*": 0.44, "Rh*": 0.19}, "one_of_its_routes": "Rh(acac)3(g) → Rh* + 3 CCCHCC* + 9 H2(g) + 6 O*", "steps": [{"step": "Rh(acac)3(g) → Rh(acac)3*", "values": "as above"}, {"step": "Rh(acac)3* → Rh(acac)2* + acac*", "values": "as above"}, {"step": "Rh(acac)2* → Rh(CH3C(O)CC(CH3)O)(acac)* + H*", "values": "as above"}, {"step": "Rh(CH3C(O)CC(CH3)O)(acac)* → Rh(acac)* + CH3C(O)CC(CH3)O*", "values": "as above"}, {"step": "Rh(acac)* → Rh(CH3C(O)CC(CH3)O)* + H*", "values": "as above"}, {"step": "Rh(CH3C(O)CC(CH3)O)* → Rh* + CH3C(O)CC(CH3)O*", "values": "as above"}, {"step": "acac* → CH3C(O)CC(CH3)O* + H*", "values": "as above"}, {"step": "CH3C(O)CC(CH3)O* → CH3CCC(CH3)O* + O*", "times": "3", "values": "as above"}, {"step": "CH3CCC(CH3)O* → CH3CCCCH3* + O*", "times": "3", "values": "as above"}, {"step": "CH3CCCCH3* → CH3CCCCH2* + H*", "times": "3", "values": "as above"}, {"step": "CH3CCCCH2* → CH3CC* + CH2C*", "times": "3", "values": "as above"}, {"step": "CH3CC* → CH2CC* + H*", "times": "3", "values": "as above"}, {"step": "CH2CC* → CHCC* + H*", "times": "3", "values": "as above"}, {"step": "CH2C* → CHC* + H*", "times": "3", "values": "as above"}, {"step": "CHC* → C2* + H*", "times": "3", "values": "as above"}, {"step": "CHCC* + C2* → CCCHCC*", "times": "3", "values": "as above"}, {"step": "2 H* → H2*", "times": "9", "values": "as above"}, {"step": "H2* → H2(g)", "times": "9", "values": "as above"}]}, "by_thermodynamics": {"about": "Each reactant's most favourable overall reaction by itself or with the film, whatever its rate, among the calculated solids and this network's gases, by rev-vdW-DF2's free energy at 300 °C.", "Rh(acac)3": {"reaction": "4 RhAl(s) + Rh(acac)3(g) → 2 Al2O3(s) + 5 Rh(s) + 39/4 C(s) + 21/4 CH4(g)", "electronic energy, and free energy at 200, 300 and 400 °C with each gas at 1 bar, in eV": {"rev-vdW-DF2": [-16.1, -18.18, -18.53, -18.85], "r²SCAN+rVV10": [-16.88, -18.96, -19.31, -19.63], "optB88-vdW": [-17.18, -19.26, -19.6, -19.93], "RPBE": [-12.14, -14.22, -14.56, -14.89]}, "agreement": "The functionals agree on the sign at 300 °C, where they differ by up to 5.04 eV, or 28% of its mean size."}, "Al(CH3)3": {"reaction": "Al(CH3)3(g) → 1/4 Al4C3(s) + 9/4 CH4(g)", "electronic energy, and free energy at 200, 300 and 400 °C with each gas at 1 bar, in eV": {"rev-vdW-DF2": [-1.58, -1.92, -1.98, -2.05], "r²SCAN+rVV10": [-1.71, -2.04, -2.11, -2.17], "optB88-vdW": [-1.54, -1.87, -1.94, -2.01], "RPBE": [-1.28, -1.62, -1.69, -1.75]}, "agreement": "The functionals agree on the sign at 300 °C, where they differ by up to 0.42 eV, or 22% of its mean size."}}, "decomposition_in_the_gas": {"method": "Single points in Gaussian bases in our DFT code, on PBE0-D3(BJ) structures, for the single steps that a search with the learned potential OrbMol-v2 found likeliest. Saddles have transition-state theory's rates, and bonds that break without one a ceiling, from rejoining at every collision. The rates are for 10 Pa of the vapour in 100 Pa of N2, and are forward ones alone, so less is lost where the products rejoin. Surfaces, chains and routes of several steps aren't counted, and can be far faster. Against 5 measured rates of silanes' and aluminium alkyls' eliminations at high pressure, the rates were off by a mean factor of 18.1 in ωB97M-V, 19.8 in PBE0-D3(BJ) and 86.0 in r²SCAN-D4. As free-energy barriers, in ωB97M-V, 8 differences between them of over 0.2 eV (0.68 on average) were 29% off, and 100% had the right sign. So ωB97M-V missed our pass mark (tenfold, with differences under 50% off and 85% right in sign). No transition metal's rate was checked, nor the slowing at low pressure. These rates aren't in the simulation.", "Rh(acac)3": {"fastest_at_400_°C": "Rh(acac)3 → Rh(acac)2 + acac", "log10 of a ceiling on the calculated channels' forward rate per second at 200, 300 and 400 °C": {"ωB97M-V": [-8.3, -3.0, 0.8], "PBE0-D3(BJ)": [-8.3, -2.9, 0.8], "r²SCAN-D4": [-11.1, -5.8, -1.7], "ωB97M(2)": [-11.8, -5.9, -1.7]}}, "Al(CH3)3": {"fastest_at_400_°C": "Al(CH3)3 → Al(CH3)2 + CH3", "log10 of a ceiling on the calculated channels' forward rate per second at 200, 300 and 400 °C": {"ωB97M-V": [-21.6, -14.8, -9.9], "PBE0-D3(BJ)": [-18.9, -12.6, -8.1], "r²SCAN-D4": [-17.6, -11.4, -7.1], "ωB97M(2)": [-21.1, -14.3, -9.6], "CCSD(T)": [-20.3, -13.7, -9.0]}}}}, "simulated_growth": {"about": "Simulated every 25 °C. Growth is the metal's atoms a nm² in the last cycle, and counts from 0.15. It's unlimited, as in chemical vapour deposition, if it's over 30 or if a dose of the precursor by itself still deposits over a quarter as much after 200 to 1,900 s of it, on the shared steps, which lack any traps or routes that this cycle's add. That deposit may then still be changing, by tenfold or more. What one reactant deposits otherwise is named at about that share, and etching is a net loss of the metal. Such rates assume an endless supply of gas. Self-limited growth needn't be saturated, since the cycle may clear the residues that stop a reactant by itself. A window is where growth is self-limited, the metal's share of the deposit is within 9 at.% of the film's, the precursor doesn't go on depositing with its residues, and no foreign solid is named. One is named only if it's favoured at the end of every dose (in unlimited growth, of the precursor's), among the elements and the incomplete set of compounds, nearly all binary, that were calculated. The face also has to hold over one atom a nm² of each of its foreign elements, even if only in whole ligands, so a solid may be favoured within a window too. Of several, the one that gains most for each of its atoms is named, though another may be more stable. All four functionals put every checked deposition from a halide, a carbonyl or RuO4 too far uphill, by about half of its enthalpy's mean size, so a lack of growth, or etching, may be false even where they agree.", "doubt": "The precursor's carbon has no sink in the model's main runs, so any that stays shuts the face, and limits the growth by assumption. A lack of deposition by the precursor alone, or a window's upper end, is therefore no sign that it's stable. In the other limit, if its carbon can also become graphite with no barrier, which may be too easy, the precursor alone still stops up to 650 °C in rev-vdW-DF2. Other residues, or fragments that don't reach bare C, can still shut the face, so that is no sign of stability either.", "rev-vdW-DF2": {"outcomes": {"50 to 650 °C": "no growth of RhAl, with solid C favoured"}, "°C": [100, 150, 200, 250, 300, 350, 400], "Rh in a cycle": [0, 0, 0, 0, 0, 0, 0], "Al in a cycle": [0, 0, 0.0057, 0.054, 0.19, 0, 0], "Rh from the precursor alone, with no sink for its carbon": [0, 0, 0, 0, 0, 0, 0], "Rh from the precursor alone, if its residues can form solids, and its carbon graphite, with no barrier": [0, 0, 0, 0, 0, 0, 0], "still_changing_in_the_last_cycle": "225 to 250, 300 to 325 and 500 to 600 °C", "C left in broken ligands by its first dose": [6.0, 6.1, 5.4, 5.1, 4.8, 4.5, 4.2], "at_400_°C_where_the_cycles_give_no_growth": {"left_on_each_nm2": {"Al*": 16, "Al(CH3)*": 6.0, "CCCHCC*": 3.9}}}, "r²SCAN+rVV10": {"outcomes": {"50 to 650 °C": "no growth of RhAl, with solid C favoured"}, "°C": [100, 150, 200, 250, 300, 350, 400], "Rh in a cycle": [0, 0, 0, 0, 0, 0, 0], "Al in a cycle": [0, 0, 0, 0, 0.08, 0.17, 0.051], "Rh from the precursor alone, with no sink for its carbon": [0, 0, 0, 0, 0, 0, 0], "Rh from the precursor alone, if its residues can form solids, and its carbon graphite, with no barrier": [0, 0, 0, 0, 0, 0, 0], "still_changing_in_the_last_cycle": "225 to 275 and 325 to 650 °C", "C left in broken ligands by its first dose": [4.4, 8.4, 8.1, 6.8, 6.1, 5.3, 4.9], "at_400_°C_where_the_cycles_give_no_growth": {"left_on_each_nm2": {"Al*": 16, "Al(CH3)*": 6.0, "CCCHCC*": 3.9}}}, "optB88-vdW": {"outcomes": {"50 to 650 °C": "no growth of RhAl, with solid C favoured"}, "°C": [100, 150, 200, 250, 300, 350, 400], "Rh in a cycle": [0, 0, 0, 0, 0, 0, 0], "Al in a cycle": [0, 0, 0, 0.044, 0.088, 0.22, 0], "Rh from the precursor alone, with no sink for its carbon": [0, 0, 0, 0, 0, 0, 0], "Rh from the precursor alone, if its residues can form solids, and its carbon graphite, with no barrier": [0, 0, 0, 0, 0, 0, 0], "still_changing_in_the_last_cycle": "225 to 275, 350 to 375 and 550 to 650 °C", "C left in broken ligands by its first dose": [8.5, 7.8, 6.3, 6.3, 6.0, 5.7, 5.3], "at_400_°C_where_the_cycles_give_no_growth": {"left_on_each_nm2": {"Al*": 15, "Al(CH3)*": 6.0, "CCCHCC*": 3.9}}}, "RPBE": {"outcomes": {"50 to 650 °C": "no growth of RhAl, with solid C favoured"}, "°C": [100, 150, 200, 250, 300, 350, 400], "Rh in a cycle": [0, 0, 0, 0, 0, 0, 0], "Al in a cycle": [0, 0, 0, 0, 0.016, 0.17, 0.016], "Rh from the precursor alone, with no sink for its carbon": [0, 0, 0, 0, 0, 0, 0], "Rh from the precursor alone, if its residues can form solids, and its carbon graphite, with no barrier": [0, 0, 0, 0, 0, 0, 0], "still_changing_in_the_last_cycle": "275, 325 to 400 and 525 to 650 °C", "C left in broken ligands by its first dose": [0, 0, 0, 0, 0, 0, 0], "at_400_°C_where_the_cycles_give_no_growth": {"left_on_each_nm2": {"Al*": 16, "Al(CH3)*": 5.0, "CCCHCC*": 3.9}}}, "rev-vdW-DF2, if every adsorbate crowds every other": {"50 °C": "no growth of RhAl", "75 to 650 °C": "no growth of RhAl, with solid C favoured"}}, "one_simulated_cycle": {"about": "Cycle 100 of rev-vdW-DF2's simulation at 400 °C, on each nm². Only the largest amounts are given.", "doses": [{"dose": "Rh(acac)3", "gases_given_off_less_taken_up": {}, "left_after_its_purge": {"Al*": 16, "Al(CH3)*": 6.0, "CCCHCC*": 3.9}, "change_in_solids": {}}, {"dose": "Al(CH3)3", "gases_given_off_less_taken_up": {"CH3(g)": 0.0053}, "left_after_its_purge": {"Al*": 16, "Al(CH3)*": 6.0, "CCCHCC*": 3.9}, "change_in_solids": {}}]}, "simulated_window_up_to_400_°C": {"rev-vdW-DF2": "none", "r²SCAN+rVV10": "none", "optB88-vdW": "none", "RPBE": "none", "agreement": "No functional has one.", "rev-vdW-DF2, if every adsorbate crowds every other": "none"}}